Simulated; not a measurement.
{"formula": "K2Ag2NiCl6", "space_group": "C2/m", "property": "effective masses", "method": {"name": "r²SCAN+U+rVV10 without spin–orbit coupling or phonons, as the bare bands' conductivity masses, averaged over each edge's carriers at 300 K", "program": "The DFT code and BoltzTraP2 26.3.1"}, "notes": ["A carrier's mass is the harmonic mean over directions.", "The distance to the next band is the least at one k-point, among the states within 0.1 eV of the edge.", "A density-of-states mass is that of one band with both spins which would hold as many carriers.", "The moments are held in their order, which a real crystal may have lost at 300 K. Another order, even of nearly the same energy, can halve or double a heavy mass.", "Values are capped at 50 mₑ. A heavier mass is only rough, and the interpolation's noise can make it far too light.", "These masses can depend strongly on the U, and with the same U two codes differed by a quarter in one of our tests. Real carriers in such a crystal may hop as small polarons, which are left out.", "Coordinates of k are in the reciprocal axes of the conventional cell.", "The remaining notes are on the crystal's structure and ground state.", "In our tests on five chlorides and bromides, the gap in r²SCAN with a U was up to 1.5 eV too narrow.", "r²SCAN+U+rVV10 can choose the wrong magnetic order, or give one to a crystal that really has none."], "caution": "Some of these results are doubtful; see the notes after them.", "structure": {"cell": {"a": 7.448, "b": 12.658, "c": 6.652, "beta": 101.41}, "sites": [["K", "4g", 0, 0.3347, 0], ["Ag", "4h", 0, 0.1224, 0.5], ["Ni", "2a", 0, 0, 0], ["Cl", "4i", 0.229, 0, 0.7915], ["Cl", "8j", 0.1737, 0.1378, 0.2221]], "relaxed_in": "r²SCAN+U+rVV10 (U = 2.4 eV on Ni)", "starting_structure": "a calculated one from the Alexandria database"}, "values": {"electron_mass_mₑ": 9.6, "electron_masses_by_direction_mₑ": {"at 14° from [101]": 5.6, "along b": 8.3, "at 8° from [10−1]": "over 50"}, "electron_density_of_states_mass_mₑ": 6.1, "effective_density_of_conduction_states_at_300_K_per_cm3": 3.7e+20, "conduction_bottom_at": "zone-boundary point k = (0, 1, 0.5)", "distance_to_the_next_conduction_band_of_its_spin_eV": 0.02, "distance_to_the_conduction_bottom_of_the_other_spin_eV": 0.82, "hole_mass_mₑ": 3.5, "hole_masses_by_direction_mₑ": {"at 5° from c": 1.4, "at 5° from the normal to the bc plane": 15, "along b": 15}, "hole_density_of_states_mass_mₑ": 6.0, "effective_density_of_valence_states_at_300_K_per_cm3": 3.7e+20, "valence_top_at": "zone-boundary point k = (0, 1, 0.5)", "distance_to_the_next_valence_band_of_its_spin_eV": 0.11, "distance_to_the_valence_top_of_the_other_spin_eV": 0.0}, "ground_state": {"method": "r²SCAN+U+rVV10", "program": "dft", "energy_above_hull_meV_per_atom": 76, "magnetic_order": "ferromagnetic", "kind_of_order_is_decided_in_this_method": false}, "notes_on_the_results": {"notes": ["Electrons, whose edge lies at the zone-boundary point k = (0, 1, 0.5): 5.62 mₑ at 14° from [101], 8.35 along b and 70 at 8° from [10−1], with a harmonic mean of 9.62. Their density-of-states mass, that of one band with both spins which would hold as many carriers as all their valleys do, is 6.06 mₑ. At the edge's own wavevector, the next band of its spin lies 0.14 eV higher. Among the states within 0.1 eV of the edge, that vertical distance falls to about 0.02 eV. The other spin's edge lies about 0.82 eV higher.", "The remaining notes are on the crystal's structure and ground state.", "The magnetic order is undecided, since the lowest states are too close to rank with confidence.", "The gap depends on the order: in r²SCAN+U+rVV10 and on the same k-points, another state, with opposed spins and no net moment, has a gap that is 0.06 eV wider."], "on_the_method": {"known_error": "We have no test on magnets or on bands as narrow as its electrons' and holes', whose masses depend strongly on the functional and the U, and whose real carriers often hop as small polarons."}}, "run_times": {"this_property": ["r²SCAN+U+rVV10 single point with band energies, 5 runs (11 atoms, 150 k-points, spin-polarised): from 30 s (bands at 63 k-points) to 56 s (bands at 296 k-points) on 16 vCPUs (Intel Xeon), summing to 3.7 min.", "BoltzTraP2, band interpolation and Boltzmann transport (11 atoms, 6 bands, 597 irreducible k-points): 5 s on 4 vCPUs (Intel Xeon).", "Together these used 59 vCPU-minutes."]}}